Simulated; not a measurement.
{"material": "Pm-3m MgAg(110) on P4/mmm TiAl(101)", "family": "joints between two conductors", "design": {"substrate": "TiAl", "film": "MgAg", "fit": 1}, "method": "One abrupt interface between two stoichiometric slabs in vacuum, at 0 K, with the film strained to the substrate. Indices are on the axes of each space group's standard setting. Each crystal was relaxed beforehand in r²SCAN+rVV10 in VASP. The learned potential PET-MAD ranked its faces and endings, and with D3 chose the arrangement, and but for magnetic metals and some other magnets set the film's thinning and inner displacements and each slab's far face, which DFT holds as they are. r²SCAN+rVV10 in our DFT code (PAW, 480 eV, dipole correction) relaxed up to 6 Å on each side of the interface, and the same atoms of each slab alone, for up to three pairs of endings. The values are those of the pair with the highest work of separation less the cost of its two cuts, which is the potential's less what the bare slabs gain in DFT.", "check_against_measurements": {"summary": "The works were compared with published values for 30 pairs. The 6 pairs of solid elements, whose values rest on estimated surface energies, were 0.27 J/m² off (root mean square), but the 24 of a metal on a carbide, nitride or boride, mostly measured as liquid drops and then raised by 28% (the median by which the solid metals' calculated surface energies exceed their liquids' measured surface tensions), were 1.3 J/m² too high on average, and their differences hardly beat predicting none (1.15 against 1.26 J/m²). The work functions of 41 faces, nearly all of elements, were 0.31 eV off, and 0.11 eV too low on average. Works between other compounds, and the distance, are unchecked. About a fifth of the library was added after this comparison: most of its magnets, ordered alloys and semimetals, every crystal of over 24 atoms, and those with Pr, Nd or a noble gas.", "properties": {"work of separation": {"bar": "missed, with an error in a change of 1.18 J/m², against a bar of 0.45 and 1.44 for predicting no change", "least_change_taken_as_resolved": "1.45 J/m²"}, "contact potential": {"bar": "missed, with an error in a change of 0.41 eV, against a bar of 0.30 and 0.82 for predicting no change", "least_change_taken_as_resolved": "0.45 eV"}}}, "warnings": ["Nothing tests how far the two crystals would react in time, or whether this interface could be grown. Other faces, endings or oxygen contents can give very different values."], "substrate": {"formula": "TiAl", "space_group": "P4/mmm", "lattice_lengths_A": [2.806, 2.806, 4.061], "face": "(101)", "cells_in_the_ending": 1, "outer_planes_before_relaxing": "TiAl, TiAl at 2.3 Å", "on_the_relaxed_bare_face": "each element's outermost atom lies at a depth of 0.0 Å for Al and 0.1 Å for Ti", "bare_work_function_eV": 4.4}, "film": {"formula": "MgAg", "space_group": "Pm-3m", "lattice_lengths_A": [3.286, 3.286, 3.286], "face": "(110)", "cells_in_the_ending": 1, "outer_planes_before_relaxing": "MgAg, MgAg at 2.3 Å", "on_the_relaxed_bare_face": "each element's outermost atom lies at a depth of 0.0 Å for Mg and 0.2 Å for Ag", "note": "The lattice lengths are the unstrained crystal's, and the bare levels the strained film's.", "bare_work_function_eV": 4.18}, "fit": "9 cells of MgAg(110) on 10 of TiAl(101), with [2-21] along [10-1], in 138.5 Å² and 190 atoms; the film is strained by +0.7% and +0.2% in the plane and −0.2% along its normal", "values": {"work_of_separation_J_per_m2": 2.29, "shortest_distance_across_A": 2.55, "contact_potential_eV": -0.22}, "standard_errors": {}, "definitions": {"work_of_separation_J_per_m2": "The energy to part the interface into two relaxed slabs, with the film still strained.", "shortest_distance_across_A": "The shortest distance between an atom of the substrate and one of the film.", "contact_potential_eV": "The film's work function less the substrate's, on the bare faces that join."}, "search": ["the learned potential PET-MAD, with D3's dispersion, relaxed 32 placings, and has a work of separation of 2.53 J/m² for this one", "TiAl ends, before relaxing and in one cell of its face, in TiAl, TiAl at 2.3 Å", "MgAg ends, before relaxing and in one cell of its face, in MgAg, MgAg at 2.3 Å", "TiAl's (101) is (111) on the fcc-like axes that are often used for it"], "other_endings": [], "bonding": "shortest distance across 2.55 Å (Ag–Al, the film's atom first); contacts within 1.17 times their covalent radii and 0.7 Å of both atoms' shortest: Ag–Al 6.5 per nm² at 2.55–3.02 Å, Ag–Ti 9.4 per nm² at 2.71–3.34 Å, Mg–Al 5.8 per nm² at 2.72–3.04 Å, Mg–Ti 10.1 per nm² at 2.82–3.41 Å", "structure": {"cell_A": [[0.0, 9.873, 0.0], [-14.031, 0.0, 0.0], [0.0, 0.0, 34.56]], "symbols": "Ti Al Ti Al Ti Al Ti Al Ti Al Ti Al Ti Al Ti Al Ti Al Ti Al Ti Al Ti Al Ti Al Ti Al Ti Al Ti Al Ti Al Ti Al Ti Al Ti Al Ti Al Ti Al Ti Al Ti Al Ti Al Ti Al Ti Al Ti Al Ti Al Ti Al Ti Al Ti Al Ti Al Ti Al Ti Al Ti Al Ti Al Ti Al Ti Al Ti Al Ti Al Ti Al Ti Al Ti Al Ti Al Ti Al Ti Al Ti Al Ti Al Ti Al Mg Ag Mg Ag Mg Ag Mg Ag Mg Ag Mg Ag Mg Ag Mg Ag Mg Ag Mg Ag Mg Ag Mg Ag Mg Ag Mg Ag Mg Ag Mg Ag Mg Ag Mg Ag Mg Ag Mg Ag Mg Ag Mg Ag Mg Ag Mg Ag Mg Ag Mg Ag Mg Ag Mg Ag Mg Ag Mg Ag Mg Ag Mg Ag Mg Ag Mg Ag Mg Ag Mg Ag Mg Ag Mg Ag Mg Ag Mg Ag Mg Ag Mg Ag Mg Ag Mg Ag Mg Ag", "substrate_atoms": 100, "positions_from_the_learned_potential_A": [[-11.23, 3.51, 6.88], [-9.82, 1.05, 6.76], [-11.23, 0.16, 9.16], [-9.82, 2.63, 9.14], [-11.22, 1.75, 11.45], [-9.82, 4.21, 11.45], [-11.22, 3.34, 13.75], [-9.81, 0.87, 13.73], [-11.13, 9.86, 15.97], [-9.82, 2.48, 16.09], [-11.23, 8.44, 6.88], [-9.82, 5.99, 6.76], [-11.23, 5.09, 9.16], [-9.82, 7.56, 9.14], [-11.22, 6.68, 11.45], [-9.82, 9.15, 11.45], [-11.24, 8.26, 13.77], [-9.83, 5.8, 13.76], [-11.3, 4.92, 16.03], [-9.82, 7.38, 16.05], [-8.42, 3.51, 6.88], [-7.02, 1.05, 6.76], [-8.42, 0.16, 9.16], [-7.01, 2.63, 9.14], [-8.42, 1.75, 11.45], [-7.02, 4.21, 11.45], [-8.42, 3.33, 13.74], [-6.98, 0.86, 13.74], [-8.37, 0.03, 15.98], [-6.97, 2.42, 15.96], [-8.42, 8.44, 6.88], [-7.02, 5.99, 6.76], [-8.42, 5.09, 9.16], [-7.01, 7.56, 9.14], [-8.42, 6.68, 11.45], [-7.02, 9.15, 11.45], [-8.42, 8.28, 13.75], [-7.03, 5.81, 13.77], [-8.46, 4.87, 16.03], [-7.07, 7.4, 16.08], [-5.61, 3.51, 6.88], [-4.21, 1.05, 6.76], [-5.61, 0.16, 9.16], [-4.21, 2.63, 9.14], [-5.61, 1.75, 11.45], [-4.21, 4.21, 11.45], [-5.61, 3.36, 13.73], [-4.2, 0.85, 13.74], [-5.53, 9.84, 16.07], [-4.23, 2.46, 15.92], [-5.61, 8.44, 6.88], [-4.21, 5.99, 6.76], [-5.61, 5.09, 9.16], [-4.21, 7.56, 9.14], [-5.61, 6.68, 11.45], [-4.21, 9.15, 11.45], [-5.61, 8.27, 13.77], [-4.22, 5.8, 13.76], [-5.69, 4.95, 16.07], [-4.17, 7.37, 16.09], [-2.81, 3.51, 6.88], [-1.4, 1.05, 6.76], [-2.81, 0.16, 9.16], [-1.4, 2.63, 9.14], [-2.81, 1.75, 11.45], [-1.4, 4.21, 11.45], [-2.79, 3.33, 13.73], [-1.39, 0.85, 13.75], [-2.76, 0.02, 16.04], [-1.41, 2.42, 16.08], [-2.81, 8.44, 6.88], [-1.4, 5.99, 6.76], [-2.81, 5.09, 9.16], [-1.4, 7.56, 9.14], [-2.81, 6.68, 11.45], [-1.4, 9.15, 11.45], [-2.81, 8.27, 13.77], [-1.42, 5.79, 13.74], [-2.86, 4.88, 15.99], [-1.41, 7.34, 16.04], [-0.0, 3.51, 6.88], [-12.63, 1.05, 6.76], [-0.0, 0.16, 9.16], [-12.63, 2.63, 9.14], [0.0, 1.75, 11.45], [-12.63, 4.21, 11.45], [-0.0, 3.33, 13.74], [-12.62, 0.85, 13.73], [-13.97, 9.84, 16.01], [-12.61, 2.41, 15.97], [-0.0, 8.44, 6.88], [-12.63, 5.99, 6.76], [-0.0, 5.09, 9.16], [-12.63, 7.56, 9.14], [0.0, 6.68, 11.45], [-12.63, 9.15, 11.45], [-14.03, 8.26, 13.78], [-12.64, 5.8, 13.76], [-0.07, 4.86, 15.97], [-12.64, 7.38, 16.21], [-13.45, 5.28, 27.8], [-0.2, 8.02, 27.58], [-12.67, 7.47, 25.38], [-0.98, 5.82, 25.45], [-13.45, 5.28, 23.12], [-0.2, 8.02, 23.12], [-12.67, 7.49, 20.8], [-0.95, 5.88, 20.8], [-13.3, 5.4, 18.6], [-0.37, 8.1, 18.41], [-2.54, 6.38, 27.8], [-3.31, 9.12, 27.58], [-1.76, 8.56, 25.38], [-4.1, 6.92, 25.45], [-2.54, 6.37, 23.12], [-3.32, 9.12, 23.12], [-1.77, 8.58, 20.82], [-4.08, 6.94, 20.82], [-2.54, 6.34, 18.52], [-3.4, 8.95, 18.53], [-0.98, 0.89, 27.8], [-1.75, 3.64, 27.58], [-0.2, 3.08, 25.38], [-2.54, 1.44, 25.45], [-0.98, 0.89, 23.12], [-1.76, 3.63, 23.12], [-0.19, 3.11, 20.82], [-2.54, 1.45, 20.85], [-1.06, 0.95, 18.56], [-1.64, 3.75, 18.44], [-5.65, 7.47, 27.8], [-6.43, 0.34, 27.58], [-4.88, 9.66, 25.38], [-7.22, 8.02, 25.45], [-5.66, 7.47, 23.12], [-6.43, 0.34, 23.12], [-4.93, 9.66, 20.79], [-7.23, 7.98, 20.82], [-5.65, 7.44, 18.54], [-6.67, 0.5, 18.5], [-4.09, 1.99, 27.8], [-4.87, 4.73, 27.58], [-3.32, 4.18, 25.38], [-5.66, 2.53, 25.45], [-4.1, 1.98, 23.12], [-4.88, 4.73, 23.12], [-3.25, 4.16, 20.85], [-5.65, 2.52, 20.78], [-4.07, 1.77, 18.52], [-4.62, 4.5, 18.53], [-8.77, 8.57, 27.8], [-9.55, 1.44, 27.58], [-7.99, 0.89, 25.38], [-10.33, 9.11, 25.45], [-8.77, 8.57, 23.12], [-9.55, 1.44, 23.12], [-8.05, 0.9, 20.84], [-10.38, 9.1, 20.79], [-8.78, 8.57, 18.54], [-9.67, 1.26, 18.42], [-7.21, 3.09, 27.8], [-7.99, 5.83, 27.58], [-6.43, 5.27, 25.38], [-8.77, 3.63, 25.45], [-7.21, 3.08, 23.12], [-7.99, 5.82, 23.12], [-6.38, 5.27, 20.79], [-8.76, 3.62, 20.88], [-7.22, 3.25, 18.55], [-7.94, 5.96, 18.5], [-11.89, 9.67, 27.8], [-12.67, 2.54, 27.58], [-11.11, 1.98, 25.38], [-13.45, 0.34, 25.45], [-11.89, 9.66, 23.12], [-12.67, 2.53, 23.12], [-11.12, 1.98, 20.8], [-13.5, 0.36, 20.88], [-12.09, 9.64, 18.6], [-12.7, 2.64, 18.49], [-10.33, 4.18, 27.8], [-11.11, 6.93, 27.58], [-9.55, 6.37, 25.38], [-11.89, 4.73, 25.45], [-10.33, 4.18, 23.12], [-11.11, 6.92, 23.12], [-9.54, 6.37, 20.82], [-11.85, 4.73, 20.85], [-10.21, 4.09, 18.59], [-10.96, 6.85, 18.4]], "relaxed_positions_A": [[-11.23, 3.51, 6.88], [-9.82, 1.05, 6.76], [-11.23, 0.16, 9.16], [-9.82, 2.63, 9.14], [-11.22, 1.75, 11.45], [-9.82, 4.21, 11.45], [-11.21, 3.3, 13.77], [-9.81, 0.84, 13.75], [-11.11, 9.86, 16.0], [-9.82, 2.48, 16.08], [-11.23, 8.44, 6.88], [-9.82, 5.99, 6.76], [-11.23, 5.09, 9.16], [-9.82, 7.56, 9.14], [-11.22, 6.68, 11.45], [-9.82, 9.15, 11.45], [-11.24, 8.23, 13.78], [-9.84, 5.78, 13.77], [-11.3, 4.91, 16.03], [-9.81, 7.37, 16.04], [-8.42, 3.51, 6.88], [-7.02, 1.05, 6.76], [-8.42, 0.16, 9.16], [-7.01, 2.63, 9.14], [-8.42, 1.75, 11.45], [-7.02, 4.21, 11.45], [-8.41, 3.29, 13.76], [-6.98, 0.84, 13.75], [-8.35, 0.04, 15.99], [-6.96, 2.41, 15.98], [-8.42, 8.44, 6.88], [-7.02, 5.99, 6.76], [-8.42, 5.09, 9.16], [-7.01, 7.56, 9.14], [-8.42, 6.68, 11.45], [-7.02, 9.15, 11.45], [-8.43, 8.25, 13.76], [-7.04, 5.78, 13.77], [-8.46, 4.86, 16.03], [-7.07, 7.39, 16.08], [-5.61, 3.51, 6.88], [-4.21, 1.05, 6.76], [-5.61, 0.16, 9.16], [-4.21, 2.63, 9.14], [-5.61, 1.75, 11.45], [-4.21, 4.21, 11.45], [-5.6, 3.34, 13.74], [-4.2, 0.84, 13.74], [-5.51, 9.85, 16.07], [-4.22, 2.46, 15.92], [-5.61, 8.44, 6.88], [-4.21, 5.99, 6.76], [-5.61, 5.09, 9.16], [-4.21, 7.56, 9.14], [-5.61, 6.68, 11.45], [-4.21, 9.15, 11.45], [-5.62, 8.24, 13.78], [-4.22, 5.79, 13.77], [-5.7, 4.94, 16.07], [-4.17, 7.37, 16.1], [-2.81, 3.51, 6.88], [-1.4, 1.05, 6.76], [-2.81, 0.16, 9.16], [-1.4, 2.63, 9.14], [-2.81, 1.75, 11.45], [-1.4, 4.21, 11.45], [-2.79, 3.29, 13.74], [-1.39, 0.83, 13.75], [-2.76, 0.03, 16.05], [-1.4, 2.42, 16.08], [-2.81, 8.44, 6.88], [-1.4, 5.99, 6.76], [-2.81, 5.09, 9.16], [-1.4, 7.56, 9.14], [-2.81, 6.68, 11.45], [-1.4, 9.15, 11.45], [-2.82, 8.25, 13.77], [-1.42, 5.78, 13.74], [-2.86, 4.87, 16.0], [-1.42, 7.34, 16.03], [-0.0, 3.51, 6.88], [-12.63, 1.05, 6.76], [-0.0, 0.16, 9.16], [-12.63, 2.63, 9.14], [0.0, 1.75, 11.45], [-12.63, 4.21, 11.45], [0.0, 3.29, 13.77], [-12.61, 0.83, 13.75], [-13.97, 9.85, 16.01], [-12.61, 2.4, 15.97], [-0.0, 8.44, 6.88], [-12.63, 5.99, 6.76], [-0.0, 5.09, 9.16], [-12.63, 7.56, 9.14], [0.0, 6.68, 11.45], [-12.63, 9.15, 11.45], [-14.04, 8.22, 13.78], [-12.64, 5.78, 13.77], [-0.09, 4.87, 15.99], [-12.64, 7.38, 16.21], [-13.45, 5.29, 27.85], [-0.2, 8.03, 27.64], [-12.67, 7.47, 25.43], [-0.98, 5.83, 25.51], [-13.45, 5.28, 23.18], [-0.2, 8.02, 23.18], [-12.68, 7.49, 20.83], [-0.96, 5.87, 20.85], [-13.29, 5.4, 18.63], [-0.38, 8.11, 18.39], [-2.54, 6.38, 27.85], [-3.32, 9.13, 27.64], [-1.76, 8.57, 25.43], [-4.1, 6.93, 25.51], [-2.54, 6.38, 23.18], [-3.32, 9.12, 23.18], [-1.77, 8.59, 20.85], [-4.07, 6.94, 20.85], [-2.52, 6.35, 18.54], [-3.42, 8.99, 18.54], [-0.98, 0.9, 27.85], [-1.76, 3.64, 27.64], [-0.2, 3.09, 25.43], [-2.54, 1.44, 25.51], [-0.98, 0.89, 23.18], [-1.76, 3.64, 23.18], [-0.21, 3.11, 20.86], [-2.56, 1.44, 20.89], [-1.07, 0.95, 18.58], [-1.61, 3.75, 18.43], [-5.66, 7.48, 27.85], [-6.44, 0.35, 27.64], [-4.88, 9.67, 25.43], [-7.22, 8.02, 25.51], [-5.66, 7.48, 23.18], [-6.44, 0.35, 23.18], [-4.94, 9.67, 20.85], [-7.25, 7.99, 20.86], [-5.66, 7.47, 18.57], [-6.69, 0.48, 18.49], [-4.1, 2.0, 27.85], [-4.88, 4.74, 27.64], [-3.32, 4.18, 25.43], [-5.66, 2.54, 25.51], [-4.1, 1.99, 23.18], [-4.88, 4.73, 23.18], [-3.26, 4.16, 20.89], [-5.65, 2.53, 20.83], [-4.1, 1.82, 18.56], [-4.62, 4.57, 18.54], [-8.78, 8.58, 27.85], [-9.55, 1.45, 27.64], [-8.0, 0.89, 25.43], [-10.34, 9.12, 25.51], [-8.78, 8.57, 23.18], [-9.56, 1.44, 23.18], [-8.04, 0.92, 20.87], [-10.37, 9.1, 20.85], [-8.81, 8.57, 18.57], [-9.69, 1.28, 18.43], [-7.22, 3.09, 27.85], [-7.99, 5.84, 27.64], [-6.44, 5.28, 25.43], [-8.78, 3.64, 25.51], [-7.22, 3.09, 23.18], [-8.0, 5.83, 23.18], [-6.39, 5.28, 20.84], [-8.75, 3.63, 20.93], [-7.21, 3.23, 18.59], [-7.92, 5.95, 18.48], [-11.89, 9.67, 27.85], [-12.67, 2.54, 27.64], [-11.12, 1.99, 25.43], [-13.46, 0.34, 25.51], [-11.9, 9.67, 23.18], [-12.67, 2.54, 23.18], [-11.11, 1.98, 20.85], [-13.5, 0.39, 20.91], [-12.1, 9.63, 18.63], [-12.68, 2.63, 18.52], [-10.33, 4.19, 27.85], [-11.11, 6.93, 27.64], [-9.56, 6.38, 25.43], [-11.9, 4.73, 25.51], [-10.34, 4.18, 23.18], [-11.12, 6.93, 23.18], [-9.55, 6.37, 20.84], [-11.86, 4.71, 20.89], [-10.2, 4.11, 18.61], [-10.96, 6.84, 18.39]], "largest_force_eV_per_A": 0.019}, "run_times": ["structure search with the learned potential PET-MAD and D3 (190 atoms): 165 s on 16 vCPUs (Intel Xeon).", "r²SCAN+rVV10 relaxation of a slab in our DFT code, 3 runs (90 to 190 atoms): 83 to 427 s each on 16 vCPUs (AMD EPYC).", "r²SCAN+rVV10 single point of a slab in our DFT code, 3 runs (90 to 190 atoms): 80 to 319 s each on 16 vCPUs (AMD EPYC)."]}